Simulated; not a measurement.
{"formula": "Na2(SH)I", "space_group": "P2_1/m", "property": "spin–orbit splittings at the band edges", "method": {"name": "r²SCAN with spin–orbit coupling", "program": "dft", "known_error": "In our tests on 11 semiconductors with no atom heavier than tellurium, r²SCAN's split-off energies were typically 5% under the measured ones (in Carrier and Wei, arXiv:cond-mat/0403409), while its gaps are usually too narrow, and its spin splittings have had only one test against measurement (Sakano et al., arXiv:1205.3005)."}, "notes": ["The bands, and so the gap, were made self-consistent with spin–orbit coupling, with no atom moved.", "The crystal has an inversion, which with time reversal keeps every level twofold, so no band's spins are split.", "The remaining notes are on the crystal's structure and ground state.", "The gap in r²SCAN is typically 20 to 30% too narrow, by our tests.", "With spin–orbit coupling a gap in r²SCAN is usually too narrow, so it needn't be nearer the real one than the gap without."], "structure": {"cell": {"a": 7.153, "b": 4.505, "c": 7.831, "beta": 111.41}, "sites": [["Na", "2e", 0.2011, 0.25, 0.474], ["Na", "2e", 0.7946, 0.25, 0.0051], ["H", "2e", 0.2038, 0.25, 0.8156], ["S", "2e", 0.0016, 0.25, 0.7506], ["I", "2e", 0.5028, 0.25, 0.2516]], "relaxed_in": "r²SCAN", "starting_structure": "a calculated one from the Alexandria database"}, "values": {"r²SCAN_gap_without_the_coupling_eV": 4.21, "r²SCAN_gap_with_the_coupling_eV": 3.95, "valence_top_at": "Γ", "conduction_bottom_at": "Γ", "valence_spin_splitting_meV": 0, "valence_spin_splitting_coefficient_α_eV_Å": 0, "conduction_spin_splitting_meV": 0, "conduction_spin_splitting_coefficient_α_eV_Å": 0}, "ground_state": {"method": "r²SCAN", "program": "dft", "energy_above_hull_meV_per_atom": 0, "magnetic_order": "none"}, "notes_on_the_results": {"notes": ["Without the coupling, neither edge is a threefold level that lies clear of the other bands, so no split-off energy is given."]}, "run_times": {"this_property": ["r²SCAN+SOC single point with band energies (10 atoms, 50 k-points, with a search for the band edges over many further k-points): 11 s on 16 vCPUs (AMD EPYC)."]}}